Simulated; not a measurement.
{"step": "SiH3SiHSiH3* → SiH3SiH* + SiH3*", "face": "Mo₃Si(110)", "about": "Part of a network of reactions for the thermal atomic layer deposition of Mo3Si on itself. The slab was cut from the crystal at rev-vdW-DF2's lattice (a = 4.891 Å), and is 6.7 Å thick, with its lowest 44% of atoms held and Si outermost. In rev-vdW-DF2 it had the lowest surface energy of 15 endings of 5 low-index faces that aren't polar, each in its smallest cell, at chemical potentials midway between those of the film's equilibria with its two neighbouring solids. In rev-vdW-DF2's tests of this slab with Cl, CO and an adatom, a finer k-mesh than the energies' moved an energy of adsorption by up to 0.008 eV (0.5%), a wider cell (where the site was the same) by 0.005 eV (0.3%), and more held layers by 0.05 eV (3.1%), where the percentages are of those energies' mean size.", "method": "Plane-wave PAW DFT in our DFT code. rev-vdW-DF2 made the structures and vibrations, from starts that learned potentials proposed, and r²SCAN+rVV10, optB88-vdW and RPBE are single points on those structures. optB88-vdW is close kin to rev-vdW-DF2, so their agreement shows little, and RPBE has no dispersion, so it binds large fragments too weakly. A star marks what is adsorbed. Each fragment is alone in its cell on a clean face, where a film that grows is crowded and rough. Energies are electronic, with no zero-point energy unless they say so. The slab is Mo48Si24, with its lowest 32 atoms held, in a cell of 1.35 nm² by 25 Å, with a dipole correction. Its k-mesh is 2×2 shifted for structures and 3×3 shifted for energies, which are extrapolated from a Gaussian smearing of 0.2 eV. Each energy had a search for lower electronic states. rev-vdW-DF2's also tested for a magnet, and the other methods have spin only where it found one. Wavenumbers are with the slab held still, so by the reduced mass the stretch of a bond to one of its atoms is too low, by up to about half where that atom is much the lighter. Reactants and products are each at their lowest found, and apart, from runs that aren't among those timed here. Atoms count as bonded within 1.22 times the sum of their covalent radii plus 0.1 Å, and hollows of different stacking aren't told apart.", "search": "The learned potential PET-MAD began 18 scans and 40 guesses with the bonds half made, and refined the lowest, which it also tried at 24 other places. Another learned potential climbed from 32 copies of the lowest tops. DFT tried 2 of the lowest paths, and a lower one may exist. Moves between sites and conformers are taken to be faster than the step. One calculator jumped between all these structures, which is the likely cause of any warning on its trajectory's energy.", "known_errors": ["Against 15 barriers of small molecules on Ru, Rh, Ir and NiAl, derived from measurements (three are those of functionals that match molecular beams, one of them RPBE), the mean absolute error was 0.41 eV (46% of the mean size) in rev-vdW-DF2, 0.50 (55%) in r²SCAN+rVV10, 0.35 (39%) in optB88-vdW and 0.16 (18%) in RPBE. On average rev-vdW-DF2 put the 7 from the gas 0.56 eV (77%) too low, the 5 splittings on the surface 0.29 eV (31%) too low and the 3 recombinations 0.28 eV (22%) too high. In rev-vdW-DF2, 29 differences between them of over 0.2 eV (0.87 on average) were 58% off, and 86% had the right sign. So rev-vdW-DF2 missed our pass mark (0.2 eV and 25%, with differences under 50% off and 85% right in sign). RPBE met it. Trends between faces are barely tested. No measured case had a halogen, a precursor or a large ligand, or was on Mo or a silicide.", "A random 162 steps were searched again on PET-MAD alone, about three times as hard and from another seed. In rev-vdW-DF2 its top was over 0.1 eV lower (about 14% of a typical barrier) in 24, and that much higher in 11. Only 10 of the lower ones were converged saddles that lead to the products, and those were at most 0.5 eV lower.", "As a test of the program alone, VASP made r²SCAN+rVV10 single points on the same structures for 1099 steps of smaller fragments without spin. Its barriers differed from our DFT code's by a mean 0.004 eV (0.6% of their mean size), and by at most 0.03."], "outcome": "The top is a saddle that was converged on DFT's forces, with a negative curvature along its mode. DFT relaxations from its two sides gave the structures before and after it. Those could stop at 0.05 eV/Å, so either may be a shelf and no true minimum.", "top_above_the_reactants_eV": {"rev-vdW-DF2": 0.39, "r²SCAN+rVV10": 0.4, "optB88-vdW": 0.39, "RPBE": 0.41, "range": "0.02 eV, 5% of their mean size (0.01 eV without RPBE)"}, "reaction_energy_eV": {"rev-vdW-DF2": -0.82, "r²SCAN+rVV10": -0.92, "optB88-vdW": -0.65, "RPBE": -0.6, "range": "0.32 eV, 43% of their mean size (0.27 eV without RPBE)", "signs": "agree"}, "rates": {"about": "By transition-state theory, at kT/h over the highest in free energy of the top and the two sides, with no tunnelling, diffusion or count of equivalent paths. Where two fragments meet, a constant is per site, and is to be multiplied by both coverages. The adsorbate's atoms vibrate harmonically on a rigid slab, with imaginary modes and those under 50 cm⁻¹ raised to that, which understates the entropy of what is loosely bound.", "°C": [200, 300, 400], "forward": {"rev-vdW-DF2_zero_point_change_to_the_top_eV": -0.02, "rev-vdW-DF2_prefactor_over_the_top_at_300_°C_per_s": "5.5e+12", "log10_rate_constant_per_s": {"rev-vdW-DF2": [8.7, 9.5, 10.0], "r²SCAN+rVV10": [8.6, 9.4, 9.9], "optB88-vdW": [8.8, 9.5, 10.0], "RPBE": [8.5, 9.3, 9.8], "range": [0.3, 0.2, 0.2], "range_without_RPBE": [0.2, 0.1, 0.1]}}, "backward": {"rev-vdW-DF2_zero_point_change_to_the_top_eV": 0.02, "rev-vdW-DF2_prefactor_over_the_top_at_300_°C_per_s": "6.8e+13", "log10_rate_constant_per_s": {"rev-vdW-DF2": [0.7, 3.0, 4.7], "r²SCAN+rVV10": [-0.4, 2.1, 3.9], "optB88-vdW": [2.6, 4.6, 6.0], "RPBE": [2.9, 4.9, 6.2], "range": [3.3, 2.8, 2.3], "range_without_RPBE": [3.0, 2.5, 2.1]}}}, "in_rev-vdW-DF2": {"apart": {"SiH3SiHSiH3*": "Si to 2 Mo and 2 Si; H to 1 Mo (×2); Si to 2 Mo and 1 Si", "SiH3*": "Si to 2 Mo and 2 Si; H to 1 Mo (×2)", "SiH3SiH*": "Si to 2 Mo and 2 Si (×2); H to 1 Mo"}, "along_the_path": {"before": {"eV_against_the_top_on_the_structures_mesh": -0.38, "parting_Si5–Si7_Å": 2.71, "bonded": "Si to 2 Mo and 1 Si; H to 1 Mo (×2); Si to 2 Mo and 2 Si"}, "top": {"eV_against_the_top_on_the_structures_mesh": 0.0, "parting_Si5–Si7_Å": 3.29, "bonded": "Si to 2 Mo and 2 Si; H to 1 Mo (×2); Si to 2 Mo and 1 Si"}, "after": {"eV_against_the_top_on_the_structures_mesh": -0.22, "parting_Si5–Si7_Å": 4.0, "bonded": "Si to 2 Mo and 2 Si; H to 1 Mo (×2); Si to 2 Mo and 1 Si"}}, "at_the_top": {"bonds_to_the_slab_Å": {"Si5–Mo(s)": [2.47, 2.55], "Si5–Si(s)": [2.48, 2.63], "H6–Mo(s)": [1.8], "Si7–Si(s)": [2.4], "Si7–Mo(s)": [2.62, 3.11], "H8–Mo(s)": [1.85]}, "own_bonds_Å": {"Si1–H2": 1.49, "Si1–H3": 1.49, "Si1–H4": 1.49, "Si1–Si5": 2.35, "Si5–H6": 1.74, "Si7–H8": 1.65, "Si7–H9": 1.51, "Si7–H10": 1.5}, "bader_charge_e": -0.32, "bader_charges_e": {"Si1": 2.11, "Si5": 0.15, "Si7": 1.66}, "work_function_eV": {"clean": 4.7, "with_it": 4.41}, "d_band_centre_of_the_bonded_atoms_when_clean_eV": -0.28, "largest_move_of_a_slab_atom_Å": 0.17, "wavenumbers_cm-1": "105i 52 71 119 137 159 199 230 281 375 482 492 501 511 561 579 625 832 903 913 955 982 1307 1440 1573 2054 2075 2149 2163 2171", "structure_Å": "Si1 0.00 0.00 3.76; H2 -1.29 -0.51 4.31; H3 1.10 -0.98 4.02; H4 0.34 1.30 4.41; Si5 -0.21 0.26 1.44; H6 1.52 0.33 1.29; Si7 -2.98 2.01 1.78; H8 -2.75 3.59 1.38; H9 -4.16 2.24 2.69; H10 -1.87 1.74 2.76; Mo(s) -1.77 0.24 -0.47; Mo(s) 1.43 0.51 -0.50; Si(s) -0.13 -1.78 0.02; Si(s) -0.22 2.47 0.02; Mo(s) -2.59 3.32 -0.44; Si(s) -4.22 1.07 -0.05"}}, "run_times": ["a search for a fragment's poses with the learned potential PET-MAD (82 atoms): 617 s on 16 vCPUs (AMD EPYC).", "a search for a step's saddles with the learned potential PET-MAD (82 atoms): 1,559 s on 16 vCPUs (AMD EPYC).", "rev-vdW-DF2 search for a saddle and its ends in our DFT code, with the learned potential PET-MAD choosing the steps (82 atoms): 927 s on 16 vCPUs (AMD EPYC).", "rev-vdW-DF2 relaxation of a slab in our DFT code (72 atoms): 31 s on 16 vCPUs (AMD EPYC).", "rev-vdW-DF2 single point on a slab in our DFT code, with a search for lower electronic states, 3 runs (72 to 82 atoms): 15 to 367 s each on 16 vCPUs (AMD EPYC).", "r²SCAN+rVV10 single point on a slab in our DFT code, with a search for lower electronic states, 2 runs (72 to 82 atoms): 108 to 249 s each on 16 vCPUs (AMD EPYC).", "optB88-vdW single point on a slab in our DFT code, with a search for lower electronic states, 2 runs (72 to 82 atoms): 43 to 76 s each on 16 vCPUs (AMD EPYC).", "RPBE single point on a slab in our DFT code, with a search for lower electronic states, 2 runs (72 to 82 atoms): 35 to 57 s each on 16 vCPUs (AMD EPYC).", "searches for saddles and their ends with a learned potential, and not DFT (82 atoms): 22 s on one shared H100.", "rev-vdW-DF2 force constants of an adsorbate by finite differences in our DFT code, 2 runs (82 atoms): 508 to 633 s each on 16 vCPUs (AMD EPYC)."]}